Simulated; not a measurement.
{"formula": "Cu(SCN)2", "space_group": "P-1", "property": "magnetic ordering temperature, exchange couplings and magnons", "method": {"name": "r²SCAN+rVV10 fit to collinear orders' energies, with a classical Monte Carlo", "program": "The DFT code and UppASD 6.0.2", "known_error": "Our tests had too few crystals with such spins to give its error."}, "notes": ["These values belong to the calculated collinear order, which may well not be the real one, and another order would have others.", "The couplings are from the energies of collinear orders, with the relaxed crystal held. 26 runs were made, in cells of up to 28 atoms. The k-meshes have 48 to 96 points.", "This fit gave KCuF₃ five times its measured temperature, so with spins on Cu its temperatures may be far too high.", "The model leaves out anisotropy, which can hold a collinear order against a small gain.", "The Curie–Weiss temperature is much rougher than an ordering temperature, and can have the wrong sign where couplings compete.", "A coupling's neighbours are the number of such pairs that an atom of its first site has, on average.", "With the same couplings, quantum spins S would have mean-field and Curie–Weiss temperatures (S + 1)/S times as large as these classical ones.", "The remaining notes are on the crystal's structure and ground state.", "Without a U, the gap in r²SCAN+rVV10 of a compound with moments on an open d shell can be several times too narrow.", "r²SCAN+rVV10 can choose the wrong magnetic order, or give one to a crystal that really has none."], "caution": "Some of these results are doubtful; see the notes after them.", "structure": {"cell": {"a": 3.829, "b": 5.47, "c": 6.006, "alpha": 79.43, "beta": 85.27, "gamma": 71.05}, "sites": [["Cu", "1a", 0, 0, 0], ["C", "2i", 0.2268, 0.5131, 0.7868], ["N", "2i", 0.1621, 0.7196, 0.8379], ["S", "2i", 0.3232, 0.225, 0.7145]], "relaxed_in": "r²SCAN+rVV10", "starting_structure": "a measured one from the Crystallography Open Database"}, "values": {"neel_temperature_K": null, "mean_field_temperature_K": null, "curie_weiss_temperature_K": -121, "model_keeps_the_order": false, "magnon_bandwidth_meV": null, "mean_spins_with_what_they_induce_μB": {"Cu": 1.0}, "chief_couplings": [{"pair": "Cu–Cu", "distance_Å": 3.83, "neighbours": 2, "spins": "opposed", "J_meV": -0.6}, {"pair": "Cu–Cu", "distance_Å": 5.47, "neighbours": 2, "spins": "opposed", "J_meV": -15.3}, {"pair": "Cu–Cu", "distance_Å": 6.85, "neighbours": 2, "spins": "parallel", "J_meV": 0.19}, {"pair": "Cu–Cu", "distance_Å": 7.66, "neighbours": 2, "spins": "opposed", "J_meV": 0.27}, {"pair": "Cu–Cu", "distance_Å": 7.66, "neighbours": 2, "spins": "parallel", "J_meV": -0.2}]}, "measured": ["The measured magnetic order is antiferromagnetic, in a G-type pattern, at 1.4 K, by neutron diffraction, on a powder (Cliffe et al., arXiv:1710.04889, 2017).", "The measured Néel temperature is 12 K, from the magnetic susceptibility, on a powder (Cliffe et al., arXiv:1710.04889, 2017).", "A real order can be non-collinear, or repeat over a longer distance than any of the few arrangements that are calculated."], "ground_state": {"method": "r²SCAN+rVV10", "program": "dft", "energy_above_hull_meV_per_atom": 341, "magnetic_order": "antiferromagnetic"}, "notes_on_the_results": {"notes": ["They are fitted to E = −Σ J e·e over pairs of unit vectors, so a positive J favours parallel spins. There are 10 couplings, out to 7.7 Å, which take in those of longer bonds. Of the couplings, 5 are too small to tell from none, and taken as none. The fit misses the energies by 0.11 meV per spin, where those energies span 32 meV per spin.", "All of one atom's couplings add up to: Cu +31.3 meV. In such a sum each counts as positive where it favours this order. In the model, parallel spins lie 31 meV per spin above this order, with the structure held.", "Cooled in UppASD, the model ends in a spiral or canted state, 0.45 meV per spin below this order. That gain is 2.8% of the cooled state's energy. In that state the Cu–Cu pairs at 3.83 Å that are opposed in this order have a mean cosine of −0.51, and the Cu–Cu pairs at 7.66 Å that are opposed in this order have a mean cosine of +0.91.", "In a classical Monte Carlo (UppASD) the cooled state orders at 35 K, against 125 K in mean field. Since that state isn't the collinear order that was calculated, neither of its temperatures is given as a value."]}, "run_times": {"this_property": ["r²SCAN+rVV10 single point, 26 runs (spin-polarised): from 9 s (14 atoms, 96 k-points) to 57 s (28 atoms, 48 k-points) on 16 vCPUs (AMD EPYC), summing to 13 min.", "UppASD, classical Heisenberg Monte Carlo temperature scan with the model's ground state (2 spins and 10 couplings per cell, supercells of some thousands of spins): 33 s on 16 vCPUs (Intel Xeon).", "Together these used 3.6 vCPU-hours."]}}